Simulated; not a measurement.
{"formula": "RbLaZnS3", "space_group": "Cmcm", "property": "effective masses", "method": {"name": "r²SCAN+rVV10 without spin–orbit coupling or phonons, as the bare bands' conductivity masses, averaged over each edge's carriers at 300 K", "program": "The DFT code and BoltzTraP2 26.3.1", "known_error": "In our tests against HSE06 with spin–orbit coupling, r²SCAN's mean masses were 8% off for the electrons of 12 semiconductors and 13% off for the holes of nine, which were mostly too light."}, "notes": ["A carrier's mass is the harmonic mean over directions.", "The distance to the next band is the least at one k-point, among the states within 0.1 eV of the edge.", "The remaining notes are on the crystal's structure and ground state.", "The gap in r²SCAN+rVV10 is typically 20 to 30% too narrow, by our tests."], "values": {"electron_mass_mₑ": 0.54, "electron_masses_by_direction_mₑ": {"along a": 0.32, "along c": 0.54, "along b": 1.9}, "electron_density_of_states_mass_mₑ": 0.61, "effective_density_of_conduction_states_at_300_K_per_cm3": 1.2e+19, "conduction_bottom_at": "Γ", "distance_to_the_next_conduction_band_eV": 0.14, "hole_mass_mₑ": 2.0, "hole_masses_by_direction_mₑ": {"along a": 0.77, "along b": 5.4, "along c": 20}, "hole_density_of_states_mass_mₑ": 5.6, "effective_density_of_valence_states_at_300_K_per_cm3": 3.3e+20, "valence_top_at": "Γ", "distance_to_the_next_valence_band_eV": 0.0}, "structure": {"cell": {"a": 4.162, "b": 14.308, "c": 11.105}, "sites": [["Rb", "4c", 0, 0.2588, 0.25], ["La", "4a", 0, 0, 0], ["Zn", "4c", 0, 0.5401, 0.25], ["S", "4c", 0, 0.9438, 0.25], ["S", "8f", 0, 0.3746, 0.5748]], "relaxed_in": "r²SCAN+rVV10", "starting_structure": "a calculated one from the Alexandria database"}, "ground_state": {"method": "r²SCAN+rVV10", "program": "dft", "energy_above_hull_meV_per_atom": 29, "magnetic_order": "none"}, "run_times": {"this_property": ["r²SCAN+rVV10 single point with band energies, 6 runs (12 atoms, 40 k-points): from 9 s (bands at 42 k-points) to 21 s (bands at 320 k-points) on 16 vCPUs (Intel Xeon), summing to 92 s.", "BoltzTraP2, band interpolation and Boltzmann transport (12 atoms, 8 bands, 582 irreducible k-points): 15 s on 4 vCPUs (Intel Xeon).", "Together these used 26 vCPU-minutes."]}}